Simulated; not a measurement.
{"formula": "ScRuIrSi", "space_group": "F-43m", "property": "orbital make-up of the electronic states", "method": {"name": "r²SCAN, with Löwdin's projections of the states", "program": "our DFT code", "known_error": "In our tests on 61 crystals, our DFT code and VASP agreed within 0.05 eV on a centre and 1 point on a share nine times in ten, but another choice of orbitals often changes a share by 10 to 60% of itself, and typically moves a centre by 0.1 eV, or by 0.3 for an early metal's d and 0.7 for a metal's p."}, "notes": ["Our DFT code projects the states on free atoms' orbitals, made orthogonal by Löwdin's method, and our own script averages over energy, so counts and shares are approximate.", "A shell's centre is the mean energy of the middle 80% of its filled states, over all its element's atoms, and its marks are the means around their 10% and 90% points. Its count includes its share of the bonds, so a formally empty shell has one too.", "Energies are from the Fermi level, and states are counted down to −12 eV, or −17 for Sc 3d and Si 3p. A shell may have gaps between its marks, so its centre is a mean and needn't be a level. Weight in a distant band can pull a mark far out, and the centre too.", "Densities of states are of both spins, and are converged to about 5%, except beside narrow peaks and in dips. Those at the Fermi level are averaged over about 0.1 eV, so beside a steep edge they take in its tail.", "The rest of the states lies in shells that aren't named, such as most elements' outer s, or in no orbital, as between the atoms. Most metals' empty p shells aren't projected on, so their neighbours' counts and shares take in part of that weight.", "The d shell of Sc is wide enough to take in part of the neighbours' states, so its weight in the filled states and at the Fermi level can be too high.", "These states are calculated without spin–orbit coupling, which would split Ir 5d."], "caution": "The crystal's structure or ground state is in some doubt; see the notes after the results.", "structure": {"cell": {"a": 6.095}, "sites": [["Sc", "4a", 0, 0, 0], ["Ru", "4c", 0.25, 0.25, 0.25], ["Ir", "4d", 0.75, 0.75, 0.75], ["Si", "4b", 0.5, 0.5, 0.5]], "relaxed_in": "r²SCAN", "starting_structure": "a calculated one from the Alexandria database"}, "values": {"filled_shells": {"Sc 3d": {"electrons_per_atom": 2.0, "centre_eV": -3.67, "lower_mark_eV": -7.2, "upper_mark_eV": -1.4}, "Ru 4d": {"electrons_per_atom": 7.5, "centre_eV": -3.16, "lower_mark_eV": -5.8, "upper_mark_eV": -1.7}, "Ir 5d": {"electrons_per_atom": 8.0, "centre_eV": -4.09, "lower_mark_eV": -6.1, "upper_mark_eV": -2.2}, "Si 3p": {"electrons_per_atom": 2.8, "centre_eV": -5.3, "lower_mark_eV": -7.1, "upper_mark_eV": -2.2}}, "states_at_the_fermi_level_per_eV_per_atom": 0.018, "mean_states_per_eV_per_atom_in_ranges_from_the_fermi_level": {"−1.5 to 0 eV": 0.15, "−0.3 to 0 eV": 0.006, "0 to 0.3 eV": 0.18, "0 to 1.5 eV": 0.62}, "shares_at_the_fermi_level_percent": {"Ru 4d": 55, "Ir 5d": 38, "Si 3p": 4, "Sc 3d": 3, "the rest": 1}, "states_at_the_fermi_level_per_eV_per_atom_of_its_element": {"Sc 3d": 0.002, "Ru 4d": 0.039, "Ir 5d": 0.026, "Si 3p": 0.003}}, "ground_state": {"method": "r²SCAN", "program": "our DFT code", "energy_above_hull_meV_per_atom": 43, "magnetic_order": "none"}, "notes_on_the_results": {"notes": ["Within 1.5 eV of the Fermi level the density of states, per eV and atom and averaged over about 0.1 eV, is highest (1.43) at +0.60 eV. It stays above half of that from +0.43 to +0.83 eV. Within 1.5 eV of the Fermi level it is lowest (0.007) at −0.15 eV.", "The remaining notes are on the crystal's structure and ground state.", "The ground state's bands, in r²SCAN, touch or overlap only slightly, and that functional can close a real gap."]}, "run_times": {"this_property": ["Our DFT code, r²SCAN single point with density of states (4 atoms, 10×10×10 k-mesh, 19×19×19 k-mesh for the density of states): 17 s on 4 vCPUs (AMD EPYC)."]}}